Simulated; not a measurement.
{"material": "amorphous SiO₂/largely crystalline HfO₂ with an oxide layer of 50% Ga and 50% Ta", "family": "dipole layers between amorphous silica and largely crystalline hafnia", "design": {"dopant": "Ta", "codopant": "Ga", "share": 50}, "added_cations_1e14_per_cm2": {"Ga": 3.63, "Ta": 3.63}, "method": "Learned potentials made this structure. NEP89 quenched the two films, and PET-MAD relaxed them, and then, with every mass set to 25 u, melted the middle of the stack at 5000 K, held it at 3200 K for 4.5 ps, cooled it to 1400 K in 9 ps and then to 100 K, and relaxed it. r²SCAN at 500 eV (PAW, Γ point, dipole correction) then relaxed it for up to 12 steps, towards 0.12 eV/Å. Atoms tagged 0 stayed where the potentials put them, and those tagged 2 moved as one body. The undoped stacks' and crystalline oxides' values were calculated beforehand in the DFT code, with the same PAW files. A threshold shift is the vacuum step of a blank, which is the same stack with a layer of HfO₂, less this stack's.", "check_against_measurements": "This method missed its check: for six elements, differences between mean shifts were 0.32 V off, where 0.25 was allowed and predicting no change gives 0.44. That supports a large change's direction, and not its size. The other quantities are unchecked. No measured shift was compared for Ga.", "limits": "There is no silicon channel, gate metal or fixed charge, and the layer was put at the interface by hand. The potentials have no explicit long-range electrostatics. PET-MAD's energies favour large dipoles more than r²SCAN's do, so it probably exaggerates differences between layers. The slab's free faces can set its gap. The melt's height is fixed by an assumed volume for each oxide, which the added thickness mostly repeats.", "note": "This is one small glass. Its step scatters from glass to glass by 0.6 to 1.2 V, depending on the layer, so only the mean of many is a prediction. A state's shares are as the DFT code divides it among the atoms, and another division would give other shares.", "zero_of_the_shifts": "The blank only adds HfO₂ to HfO₂, which should shift nothing, yet its vacuum step lies 0.26 ± 0.05 V from that of the stack with no layer, for an unknown cause. So the zero of these shifts is unsure by about that much, and those from the blank were mostly more negative than the measured ones.", "threshold_shift_of_all_cells_V": {"mean": 0.022, "standard_error": 0.058, "cells": 127, "mean_from_the_stack_with_no_layer": 0.29}, "r2SCAN": {"vacuum_step_hafnia_less_silica_eV": -1.824, "slab_gap_eV": 3.892, "highest_filled_state_shares": {"O": 0.96, "Si": 0.01, "Hf": 0.0, "Ga": 0.02, "Ta": 0.01}, "lowest_empty_state_shares": {"O": 0.41, "Si": 0.0, "Hf": 0.14, "Ga": 0.05, "Ta": 0.39}, "threshold_shift_V": 0.231, "largest_force_left_eV_per_angstrom": 0.065, "dopants": {"Ga": {"effective_coordination_number": 4.13, "oxygen_bond_angstrom": 1.853, "share_of_its_oxygens_on_Si": 0.12, "share_of_its_oxygens_on_Hf": 0.44}, "Ta": {"effective_coordination_number": 5.06, "oxygen_bond_angstrom": 1.944, "share_of_its_oxygens_on_Si": 0.24, "share_of_its_oxygens_on_Hf": 0.43}}, "Si_O_Si_bridges": 45, "oxygens_on_one_Si": 6, "O_O_bonds": 0}, "structure_from_the_learned_potentials": {"cell_angstrom": [10.5, 10.5, 29.0], "elements": "O O O Si O O Si O O Si Si Si O O Si Si O Si O Si O Si Si Si O O Si O Si O O O Si Si O O Si O O Si O O Si O O O O O O O O O O Si O Si Si O O Si O O O O O O O O Si O O O O O O O Hf Hf Hf Hf Hf Hf O Hf O Hf O O O O Hf O Hf O O O Hf O O Hf O O O O O O Hf Hf O O O O Hf Hf O O O O O O O O O O Hf O O O O O Hf Hf Hf Hf O Hf O Hf O O O O O Hf O O O Ga O Ga Ta O O Ga Ga O O O O O Ta Ta O Ta O O O O", "tags": "100100001000001110111101111100100010100001000010111100110001100001110101211222212111111212221122221122111111212121212111212221212211222212121221111111111111111111111111", "positions_angstrom": [[2.868, 2.016, 12.241], [1.394, 6.51, 7.506], [8.62, 4.161, 5.249], [0.766, 6.8, 11.126], [8.257, 10.079, 8.789], [5.277, 7.773, 5.721], [3.845, 8.242, 6.289], [9.301, 0.424, 6.687], [5.038, 8.336, 10.24], [4.896, 7.31, 9.0], [1.675, 0.043, 8.875], [8.517, 4.153, 8.377], [9.757, 8.275, 7.42], [2.667, 0.768, 7.838], [8.055, 9.652, 10.359], [6.734, 1.597, 11.089], [9.282, 3.964, 12.584], [6.628, 7.547, 6.575], [4.319, 5.934, 9.631], [1.766, 0.919, 11.849], [3.987, 2.214, 9.931], [7.52, 7.377, 12.303], [4.367, 3.67, 6.292], [4.754, 8.194, 11.84], [9.364, 10.171, 11.148], [9.959, 6.167, 11.781], [8.815, 5.048, 11.511], [1.34, 7.969, 12.072], [2.022, 5.938, 6.124], [6.277, 7.185, 8.142], [7.953, 8.125, 10.901], [3.202, 4.806, 6.157], [3.911, 0.792, 6.827], [8.727, 9.536, 7.338], [6.518, 2.421, 9.68], [3.847, 7.892, 7.893], [9.426, 0.944, 12.14], [3.892, 2.138, 5.869], [4.679, 3.568, 7.881], [0.535, 7.675, 8.227], [0.061, 2.708, 6.418], [8.149, 1.88, 11.779], [7.195, 4.681, 5.92], [7.486, 8.92, 6.507], [1.434, 8.998, 8.471], [0.747, 5.16, 5.407], [8.327, 7.457, 13.742], [3.81, 9.864, 6.046], [0.144, 7.212, 9.692], [6.727, 10.494, 10.813], [6.119, 8.085, 12.682], [5.522, 2.058, 12.06], [7.202, 4.192, 7.457], [10.064, 4.243, 6.069], [7.419, 5.802, 11.941], [3.548, 5.632, 11.046], [5.148, 2.332, 8.81], [7.341, 6.294, 5.858], [0.371, 0.977, 8.674], [4.119, 2.645, 11.488], [2.07, 0.14, 10.456], [2.702, 7.331, 5.534], [9.688, 4.899, 7.52], [8.979, 2.593, 8.494], [5.714, 4.137, 5.442], [1.945, 5.69, 10.862], [4.066, 4.239, 11.632], [8.566, 4.676, 9.926], [9.943, 1.676, 7.542], [3.969, 6.779, 12.108], [5.21, 1.019, 7.823], [3.769, 9.268, 12.467], [9.874, 0.987, 23.751], [9.929, 0.606, 16.278], [6.902, 1.398, 16.431], [1.125, 3.381, 21.735], [2.877, 4.798, 22.216], [1.124, 2.135, 23.323], [8.13, 7.38, 23.326], [9.851, 5.85, 17.959], [6.377, 4.799, 22.216], [8.238, 3.247, 19.706], [8.644, 2.285, 17.925], [8.069, 8.439, 19.531], [9.894, 7.276, 19.389], [2.691, 0.73, 18.265], [4.463, 4.536, 18.255], [8.136, 8.629, 21.743], [9.885, 4.569, 20.065], [1.126, 5.908, 21.936], [9.877, 10.044, 22.229], [1.128, 8.63, 21.743], [1.056, 3.245, 19.651], [7.849, 7.176, 17.729], [9.88, 8.676, 23.705], [2.876, 8.678, 23.699], [8.126, 2.133, 23.321], [2.874, 3.43, 23.691], [7.773, 9.465, 15.569], [6.263, 5.702, 18.254], [9.875, 3.429, 23.696], [4.625, 0.66, 21.932], [9.892, 9.714, 20.094], [6.187, 7.213, 15.741], [6.287, 9.77, 20.036], [2.866, 7.262, 19.877], [4.65, 8.424, 19.598], [2.844, 5.784, 18.512], [4.628, 5.912, 21.928], [4.532, 1.608, 18.104], [6.374, 3.429, 23.687], [2.77, 4.564, 20.127], [2.874, 10.046, 22.225], [6.303, 0.56, 18.178], [2.881, 6.235, 23.744], [8.132, 10.004, 18.252], [8.128, 0.656, 21.937], [9.866, 1.97, 20.04], [1.042, 1.904, 18.13], [2.976, 9.812, 19.901], [2.876, 0.99, 23.747], [6.328, 7.234, 19.727], [1.124, 0.658, 21.938], [4.623, 3.386, 21.732], [6.375, 10.047, 22.224], [6.377, 4.538, 20.01], [6.378, 6.236, 23.743], [4.482, 7.004, 17.842], [8.132, 3.38, 21.735], [8.128, 5.909, 21.932], [9.913, 0.629, 18.458], [4.628, 3.058, 19.615], [4.624, 2.136, 23.317], [4.629, 7.382, 23.322], [9.876, 6.234, 23.748], [9.877, 4.796, 22.22], [8.183, 2.544, 14.722], [1.128, 7.381, 23.327], [4.95, 9.498, 17.76], [6.379, 8.678, 23.696], [0.957, 9.158, 15.023], [4.627, 8.634, 21.74], [6.373, 0.989, 23.745], [1.136, 8.455, 19.569], [1.084, 4.72, 18.114], [3.671, 8.717, 15.08], [8.177, 4.688, 18.191], [8.326, 0.699, 15.223], [9.322, 4.428, 15.897], [4.759, 8.2, 16.364], [2.353, 8.533, 13.654], [0.69, 2.498, 14.565], [2.823, 2.08, 19.847], [1.038, 7.55, 15.923], [9.742, 3.558, 14.251], [1.492, 7.212, 17.686], [2.394, 0.783, 16.188], [1.684, 0.022, 13.243], [9.789, 7.037, 16.219], [6.373, 4.438, 16.527], [0.948, 0.714, 15.074], [7.979, 7.69, 15.604], [0.329, 1.661, 11.785], [7.813, 3.309, 16.466], [1.056, 9.848, 18.162], [9.424, 0.456, 13.691], [1.923, 6.848, 14.5], [6.504, 2.032, 19.588]]}, "structure_after_r2SCAN": {"cell_angstrom": [10.5, 10.5, 29.0], "elements": "O O O Si O O Si O O Si Si Si O O Si Si O Si O Si O Si Si Si O O Si O Si O O O Si Si O O Si O O Si O O Si O O O O O O O O O O Si O Si Si O O Si O O O O O O O O Si O O O O O O O Hf Hf Hf Hf Hf Hf O Hf O Hf O O O O Hf O Hf O O O Hf O O Hf O O O O O O Hf Hf O O O O Hf Hf O O O O O O O O O O Hf O O O O O Hf Hf Hf Hf O Hf O Hf O O O O O Hf O O O Ga O Ga Ta O O Ga Ga O O O O O Ta Ta O Ta O O O O", "tags": "100100001000001110111101111100100010100001000010111100110001100001110101211222212111111212221122221122111111212121212111212221212211222212121221111111111111111111111111", "positions_angstrom": [[2.859, 2.049, 12.237], [1.394, 6.51, 7.506], [8.62, 4.161, 5.249], [0.715, 6.783, 11.086], [8.257, 10.079, 8.789], [5.277, 7.773, 5.721], [3.845, 8.242, 6.289], [9.301, 0.424, 6.687], [4.973, 8.368, 10.22], [4.896, 7.31, 9.0], [1.675, 0.043, 8.875], [8.517, 4.153, 8.377], [9.757, 8.275, 7.42], [2.667, 0.768, 7.838], [8.039, 9.701, 10.352], [6.712, 1.643, 11.052], [9.15, 4.024, 12.541], [6.628, 7.547, 6.575], [4.309, 5.94, 9.632], [1.728, 1.008, 11.793], [3.993, 2.219, 9.938], [7.411, 7.451, 12.249], [4.367, 3.67, 6.292], [4.638, 8.246, 11.81], [9.348, 10.225, 11.139], [9.903, 6.201, 11.777], [8.727, 5.123, 11.473], [1.269, 8.024, 11.94], [2.022, 5.938, 6.124], [6.277, 7.185, 8.142], [7.915, 8.176, 10.873], [3.202, 4.806, 6.157], [3.911, 0.792, 6.827], [8.727, 9.536, 7.338], [6.516, 2.46, 9.651], [3.847, 7.892, 7.893], [9.408, 1.06, 12.042], [3.892, 2.138, 5.869], [4.679, 3.568, 7.881], [0.535, 7.675, 8.227], [0.061, 2.708, 6.418], [8.144, 1.974, 11.652], [7.195, 4.681, 5.92], [7.486, 8.92, 6.507], [1.434, 8.998, 8.471], [0.747, 5.16, 5.407], [8.203, 7.532, 13.686], [3.81, 9.864, 6.046], [0.091, 7.17, 9.655], [6.71, 10.538, 10.809], [6.023, 8.183, 12.626], [5.523, 2.097, 12.052], [7.202, 4.192, 7.457], [10.064, 4.243, 6.069], [7.325, 5.88, 11.876], [3.515, 5.649, 11.032], [5.148, 2.332, 8.81], [7.341, 6.294, 5.858], [0.371, 0.977, 8.674], [4.114, 2.676, 11.486], [2.062, 0.174, 10.45], [2.702, 7.331, 5.534], [9.688, 4.899, 7.52], [8.979, 2.593, 8.494], [5.714, 4.137, 5.442], [1.907, 5.684, 10.853], [4.048, 4.266, 11.63], [8.518, 4.716, 9.903], [9.943, 1.676, 7.542], [3.909, 6.809, 12.087], [5.21, 1.019, 7.823], [3.632, 9.316, 12.413], [9.512, 1.154, 23.573], [9.633, 0.745, 16.155], [6.586, 1.574, 16.246], [0.763, 3.547, 21.557], [2.515, 4.964, 22.038], [0.763, 2.302, 23.145], [7.768, 7.546, 23.148], [9.513, 5.951, 17.804], [6.015, 4.965, 22.038], [7.88, 3.402, 19.541], [8.304, 2.442, 17.773], [7.72, 8.594, 19.36], [9.535, 7.434, 19.201], [2.346, 0.879, 18.134], [4.116, 4.678, 18.082], [7.774, 8.796, 21.566], [9.53, 4.738, 19.876], [0.764, 6.075, 21.758], [9.515, 10.21, 22.051], [0.766, 8.796, 21.565], [0.711, 3.401, 19.477], [7.46, 7.354, 17.567], [9.518, 8.843, 23.527], [2.514, 8.845, 23.521], [7.764, 2.299, 23.143], [2.512, 3.597, 23.513], [7.451, 9.651, 15.338], [5.909, 5.847, 18.082], [9.513, 3.595, 23.518], [4.263, 0.826, 21.754], [9.526, 9.863, 19.928], [5.888, 7.349, 15.541], [5.936, 9.942, 19.868], [2.536, 7.409, 19.718], [4.318, 8.578, 19.437], [2.509, 5.942, 18.34], [4.266, 6.079, 21.75], [4.186, 1.749, 17.961], [6.012, 3.596, 23.509], [2.417, 4.728, 19.951], [2.512, 10.213, 22.047], [5.969, 0.728, 17.989], [2.519, 6.402, 23.566], [7.788, 10.156, 18.075], [7.766, 0.823, 21.759], [9.513, 2.134, 19.888], [0.696, 2.055, 17.977], [2.639, 9.964, 19.735], [2.514, 1.156, 23.569], [5.979, 7.384, 19.581], [0.762, 0.824, 21.76], [4.261, 3.552, 21.554], [6.014, 10.214, 22.046], [6.014, 4.691, 19.844], [6.016, 6.402, 23.565], [4.164, 7.151, 17.682], [7.77, 3.547, 21.557], [7.766, 6.076, 21.754], [9.568, 0.779, 18.312], [4.28, 3.21, 19.444], [4.262, 2.302, 23.139], [4.267, 7.549, 23.144], [9.515, 6.4, 23.57], [9.516, 4.962, 22.042], [7.982, 2.7, 14.596], [0.766, 7.547, 23.149], [4.672, 9.635, 17.602], [6.017, 8.844, 23.518], [0.647, 9.281, 14.872], [4.265, 8.801, 21.562], [6.012, 1.156, 23.567], [0.784, 8.586, 19.398], [0.751, 4.871, 17.944], [3.389, 8.889, 15.0], [7.808, 4.844, 18.035], [8.064, 0.863, 15.061], [9.058, 4.58, 15.833], [4.5, 8.336, 16.227], [2.139, 8.654, 13.562], [0.518, 2.65, 14.527], [2.471, 2.245, 19.698], [0.7, 7.7, 15.786], [9.574, 3.706, 14.224], [1.168, 7.38, 17.553], [2.123, 0.859, 16.083], [1.538, 0.129, 13.179], [9.459, 7.214, 16.135], [6.048, 4.594, 16.353], [0.676, 0.837, 14.965], [7.67, 7.873, 15.482], [0.308, 1.776, 11.677], [7.486, 3.464, 16.312], [0.704, 9.999, 18.026], [9.326, 0.637, 13.613], [1.662, 6.985, 14.423], [6.163, 2.196, 19.405]]}, "run_times": ["melt and quench of 2 cells with the learned potential PET-MAD, 64 runs (168 atoms): 1,980 to 5,431 s each on 4 vCPUs (AMD EPYC, Intel Xeon).", "r²SCAN relaxation, 128 runs (168 atoms): 87 to 1,129 s each on 16 vCPUs (AMD EPYC, Intel Xeon).", "HSE06 single point, 4 runs (168 atoms): 411 to 964 s each on 16 vCPUs (AMD EPYC, Intel Xeon)."]}